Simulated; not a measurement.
{"formula": "SrCeP2", "space_group": "R-3m", "property": "spin–orbit splittings at the band edges", "method": {"name": "r²SCAN with spin–orbit coupling", "program": "dft", "known_error": "In our tests on 11 semiconductors with no atom heavier than tellurium, r²SCAN's split-off energies were typically 5% under the measured ones (in Carrier and Wei, arXiv:cond-mat/0403409), while its gaps are usually too narrow, and its spin splittings have had only one test against measurement (Sakano et al., arXiv:1205.3005)."}, "notes": ["The bands, and so the gap, were made self-consistent with spin–orbit coupling, with no atom moved.", "The crystal has an inversion, which with time reversal keeps every level twofold, so no band's spins are split.", "Coordinates of k are in the reciprocal axes of the conventional cell.", "The remaining notes are on the crystal's structure and ground state.", "r²SCAN leaves the 4f electron of trivalent Ce at the Fermi level, which can make an insulator a metal. A partly filled 4f shell has several states in r²SCAN, and a calculation can end in one that is up to 0.1 eV per atom above the lowest."], "caution": "The crystal's structure or ground state is in some doubt; see the notes after the results.", "structure": {"cell": {"a": 4.206, "c": 20.731}, "sites": [["Sr", "3a", 0, 0, 0], ["Ce", "3b", 0, 0, 0.5], ["P", "6c", 0, 0, 0.2394]], "relaxed_in": "r²SCAN+rVV10", "starting_structure": "a calculated one from the Alexandria database"}, "values": {"r²SCAN_gap_without_the_coupling_eV": 0.85, "r²SCAN_gap_with_the_coupling_eV": 0.78, "valence_top_at": "Γ", "conduction_bottom_at": "zone-boundary point k = (0, 0, 1.5)", "valence_spin_splitting_meV": 0, "valence_spin_splitting_coefficient_α_eV_Å": 0, "conduction_spin_splitting_meV": 0, "conduction_spin_splitting_coefficient_α_eV_Å": 0}, "ground_state": {"method": "r²SCAN+rVV10", "program": "dft", "energy_above_hull_meV_per_atom": 0, "magnetic_order": "none"}, "notes_on_the_results": {"notes": ["Without the coupling, the valence edge at Γ has three levels within 136 meV. With it, the second pair of levels there lies 28 meV lower than the first, and the third 151 meV lower. The closest fit to one threefold level has a split-off energy of 43 meV. That doesn't count as a value, since unrelated levels can fit so small an energy by chance.", "Without the coupling, the conduction edge isn't a threefold level that lies clear of the other bands, so it gets no split-off energy.", "The remaining notes are on the crystal's structure and ground state.", "At its size, the gap in r²SCAN+rVV10 is typically 20 to 40% too narrow, by our tests, and can be under half the real one.", "Its Ce comes out tetravalent, with no moment, which is doubtful in a compound without N, O, F or Cl: in our tests Ce was trivalent in all 30 such compounds that had a gap and a measured structure, though most of their formulas ask for that. So the real crystal, if it exists, may have moments on Ce, and then a narrower gap or none, whatever the method's usual error."]}, "run_times": {"this_property": ["r²SCAN single point, 2 runs (4 atoms): 5 s (108 k-points) and 7 s (392 k-points) on 4 vCPUs (Intel Xeon).", "r²SCAN single point with band energies, 2 runs (4 atoms, 242 k-points): 7 s (bands at 18 k-points) and 10 s (bands at 150 k-points) on 4 vCPUs.", "r²SCAN+SOC single point with band energies (4 atoms, 196 k-points, with a search for the band edges over many further k-points): 7 s on 16 vCPUs (AMD EPYC).", "Together these used 3.8 vCPU-minutes."]}}